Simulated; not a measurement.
{"material": "amorphous As₁₅In₉Se₇₆", "family": "selector and phase-change alloys", "design": {"base": "Se", "second": "As", "second_percent": 15, "third": "In", "third_percent": 9, "fourth": null, "fourth_percent": 0}, "nominal_atomic_percent": {"As": 15.0, "In": 9.0, "Se": 76.0}, "method": "One cell of this glass. A learned potential (a NEP) made a melt of about 100 atoms at 1400 K. The DFT code then cooled it on r²SCAN+rVV10's own forces, from 1200 to 300 K at 14 K/ps under 0.3 GPa, at Γ, with large-core PAW datasets, a cutoff of 300 eV, a smearing of 0.15 eV, steps of 10 fs and a loose convergence of the electrons. It then relaxed the atoms and the volume at 0 K, with its usual datasets. One cell's values scatter about the glass's. The load was chosen to bring six trial glasses near their measured densities when a learned potential cooled them. So fast a quench leaves more disorder than a real glass has, and the composition may really crystallise or unmix. The DFT code calculated the cells in r²SCAN+rVV10 at Γ, without spin. A cell counts as relaxed if no force is over 0.15 eV/Å. A learned potential proposes how the ions follow a strain or a field, and directions in which it slides are pinned. That can leave one cell's modulus a fifth too high. The moduli are Voigt's averages, an upper bound. Neighbours are counted within 0.4 Å of the sum of their covalent radii but not across four-membered rings, and their means are over the atoms. The mean bond length averages each kind of bond's median. The formation energy is from the elements' crystals, in the same build and at the same cutoff but on their own k-meshes, with no correction. The electrons' responses are plain r²SCAN's. ε∞ and the Born charges are by perturbation theory, on a shifted 2×2×2 mesh. The spectrum is the DFT code's, of independent electrons on a 2×2×2 mesh, with the empty bands raised by HSE06's shift. Tauc's line is fitted where α is 100,000 to 400,000 per cm. The index is at 1550 nm, from that spectrum alone. The index leaves out the defects' absorption, below the Tauc gap or under 0.25 eV in r²SCAN. From that cut up to the foot of the range of Tauc's fit, or to 0.2 eV above the cut if that is higher, ε₂ is capped by a curve of Tauc's form, (1 − cut/E)², which is scaled to meet the spectrum there, so that ε₂ falls to zero with no step. That shape is a choice. The cut, and the share of ε₂ that the cap keeps, are the whole glass's. A nearly gapless cell's index can be a fifth from the others'. In plain r²SCAN this cell's gap is 1.14 eV at Γ, but 1.01 eV on the spectrum's mesh, so a gap at Γ overstates its band gap.", "check_against_measurements": "None of these values has been checked against measurements.", "atoms_in_the_cell": {"As": 15, "In": 9, "Se": 76}, "density_g_per_cm3": 4.564, "youngs_modulus_gpa": null, "mean_coordination": 2.46, "mean_bond_length_angstrom": 2.475, "formation_energy_ev_per_atom": -0.1, "static_dielectric_constant": 11.796, "refractive_index": 2.803, "tauc_gap_ev": 1.432, "bulk_modulus_gpa": null, "shear_modulus_gpa": null, "electronic_dielectric_constant": 8.085, "hse06_gap_between_levels_at_gamma_ev": 1.596, "failures": [], "structure_relaxed_by_dft": {"cubic_cell_side_angstrom": 14.372, "positions_angstrom": {"As": [[2.41, 3.714, 1.965], [0.685, 8.836, 10.947], [5.206, 1.4, 3.143], [8.802, 0.348, 2.34], [6.629, 4.569, 12.127], [5.106, 5.551, 0.904], [6.325, 1.396, 5.44], [1.532, 8.101, 8.046], [11.745, 11.23, 6.864], [11.261, 6.044, 2.455], [0.125, 8.465, 1.29], [1.524, 5.627, 7.678], [9.241, 5.839, 5.756], [3.017, 0.879, 6.959], [8.099, 7.371, 14.284]], "In": [[6.861, 7.413, 3.536], [11.597, 4.455, 13.4], [11.817, 13.433, 14.028], [13.843, 3.16, 10.763], [12.464, 6.44, 9.91], [12.04, 10.037, 12.067], [9.158, 11.033, 2.637], [0.422, 1.441, 14.117], [4.624, 9.262, 1.135]], "Se": [[4.369, 11.326, 13.636], [4.324, 13.433, 9.563], [9.567, 8.839, 4.12], [6.222, 4.799, 9.733], [2.683, 1.532, 1.04], [0.586, 2.932, 4.686], [9.566, 4.968, 7.983], [10.627, 14.148, 8.636], [10.317, 0.505, 10.796], [5.263, 7.458, 7.774], [1.481, 10.045, 12.89], [0.413, 6.989, 3.166], [8.724, 11.285, 0.042], [0.667, 12.264, 5.664], [8.019, 5.873, 1.736], [9.602, 7.74, 9.907], [0.828, 12.56, 0.574], [6.885, 5.787, 5.567], [8.675, 5.777, 12.542], [5.921, 9.394, 6.644], [7.892, 2.559, 12.231], [5.981, 12.904, 13.94], [6.306, 13.413, 8.23], [6.28, 1.117, 11.323], [4.894, 0.549, 13.097], [10.289, 12.602, 5.54], [0.459, 1.079, 9.677], [3.6, 7.969, 9.38], [5.683, 10.424, 11.174], [9.566, 9.455, 11.515], [0.634, 10.231, 2.909], [7.45, 13.084, 3.211], [9.757, 2.035, 5.853], [13.511, 5.098, 2.529], [2.652, 13.182, 2.038], [13.291, 7.622, 12.145], [14.234, 3.83, 13.308], [0.744, 5.399, 9.965], [11.3, 6.807, 0.147], [7.19, 2.069, 1.94], [5.623, 7.445, 13.662], [9.193, 13.578, 14.219], [2.071, 1.159, 4.676], [13.537, 12.829, 7.356], [11.777, 8.111, 3.633], [4.814, 2.476, 6.956], [4.259, 6.977, 2.692], [9.797, 3.846, 4.399], [10.295, 2.592, 0.28], [1.91, 2.46, 8.349], [12.458, 10.999, 0.05], [11.819, 2.359, 7.001], [11.382, 4.161, 10.749], [11.323, 12.323, 3.437], [10.488, 11.744, 8.86], [7.756, 3.55, 8.502], [7.777, 10.288, 7.823], [2.141, 8.263, 14.296], [6.472, 9.898, 2.897], [2.902, 10.828, 2.834], [9.525, 8.734, 7.655], [13.828, 5.462, 6.488], [5.709, 13.463, 5.973], [4.501, 3.73, 3.262], [13.168, 0.428, 1.56], [2.467, 11.083, 6.606], [13.744, 10.65, 10.182], [12.492, 0.106, 11.742], [11.77, 2.341, 2.089], [7.09, 12.093, 11.28], [13.453, 1.29, 5.789], [2.339, 8.824, 5.93], [3.835, 11.19, 9.632], [12.487, 7.172, 7.432], [2.997, 4.936, 14.29], [1.101, 13.651, 12.846]]}}, "notes_on_the_results": {"why_null": "Values of youngs_modulus_gpa, bulk_modulus_gpa and shear_modulus_gpa that aren't known to be sound are left out."}, "run_times": ["melt and quench on a learned NEP in LAMMPS, and an anneal on PET-MAD-S 1.6, of which only 4 hot melts are used here, 6 runs (100 atoms): 958 to 1,358 s each on 4 vCPUs (AMD EPYC).", "r²SCAN+rVV10 dynamics in the DFT code, for one of a quench's four stages, 16 runs (100 atoms): 183 to 263 s each on one H100.", "r²SCAN+rVV10 relaxation, 4 runs (100 atoms): 160 to 814 s each on 8 vCPUs (AMD EPYC, Intel Xeon).", "r²SCAN optical spectrum and HSE06 levels in the DFT code, 4 runs (100 atoms): 139 to 245 s each on 16 vCPUs (AMD EPYC, Intel Xeon).", "r²SCAN+rVV10 elastic constants in the DFT code, with the ions' moves proposed by the learned potential PET-MAD-S 1.6, 4 runs (100 atoms): 182 to 281 s each on 16 vCPUs (AMD EPYC).", "r²SCAN response to a field in the DFT code, 4 runs (100 atoms): 20 to 27 s each on one H100.", "r²SCAN+rVV10 force constants in the DFT code, along moves proposed by the learned potential PET-MAD-S 1.6, 4 runs (100 atoms): 143 to 233 s each on 16 vCPUs (AMD EPYC)."]}